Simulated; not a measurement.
{"formula": "Nb2C", "space_group": "P-31m", "property": "lattice thermal conductivity", "of": {"temperature_K": 600}, "method": {"name": "the phonons' Boltzmann equation with three-phonon, four-phonon and isotope scattering but none by electrons, and wave-like tunnelling between branches, on forces from r²SCAN", "program": "The DFT code, phono3py 4.13 and FourPhonon 1.3, with our own scripts for the force constants", "known_error": "In our test on six metals, against the lattice's part in published calculations that have the electrons' scattering, three came within 15% and three were about 2 to 4 times too high, and four carbides and nitrides that we checked for their high values were 4 to 9 times too high."}, "notes": ["The conductivity is a mean over directions, for the perfect lattice as it is at 0 K, whether or not that survives to this temperature.", "The force constants were fitted to the forces in 100 randomly displaced supercells, without the long-range forces of Born charges, which need a gap.", "In r²SCAN the crystal has no gap, or one of under 0.1 eV. Heat that electrons carry, which is most of a good metal's, is left out, and so is their scattering of phonons. In our test, InAs, InSb and black phosphorus, whose calculated gaps are under 0.1 eV, came within 13% of their measured conductivities. Cu, TiC and θ-TaN came within 15% of the lattice's part in published calculations that have that scattering, but W was 4 times as high. Al was about 2 to 3.5 times as high as published even without it. TiN, HfN, TaC and NbC, which were checked for their high values, were 4 to 9 times as high as published lattice parts.", "The strongest bonds set the cubic forces' share, which says little of a loosely held atom.", "The carriers' medians are weighted by the heat that each mode carries, and that of the free path needn't be the product of the other two. These medians follow whichever modes still carry the heat, so more scattering can raise them.", "Branches are counted from the lowest at each wavevector.", "The phonons' mesh has 1,331 wavevectors, and a listed mode's share of the heat is that of all its equivalent wavevectors together. The modes nearest Γ also stand for the longer waves that the mesh misses, so their shares, and those of the lowest frequencies, depend on the mesh. The four-phonon rates are sampled at random, so the lifetime and share of a mode that is scattered mostly that way can be far off.", "Tunnelling between branches is in the conductivity, and is left out of the shares of the heat and of the medians. Tunnelling isn't calculated again for any figure in grains, with one isotope or without four-phonon scattering.", "The grains' walls are taken to scatter every phonon.", "The heat capacity and the diffusivity too are the vibrations' alone.", "The supercells' electrons are smeared by 0.2 eV, which weakens any anomaly that comes from the Fermi surface.", "Wavevectors q are in the reciprocal axes of the conventional cell."], "caution": "Some of these results are doubtful; see the notes after them.", "values": {"conductivity_W_per_m_K": 20, "conductivity_by_axis_W_per_m_K": {"a": 20, "b": 20, "c": 22}, "isotopically_pure_conductivity_W_per_m_K": 21, "conductivity_in_100_nm_grains_W_per_m_K": 13, "lattice_thermal_diffusivity_mm2_per_s": 7.4, "isochoric_heat_capacity_MJ_per_m3_K": 2.75, "heat_carriers": {"median_free_path_nm": 42, "median_speed_km_per_s": 2.5, "median_lifetime_ps": 21, "percent_of_heat_capacity_that_carries_half_the_heat": 4.7}, "frequency_below_which_heat_is_carried_cm-1": {"50%": 128, "90%": 211}, "percent_of_heat_by_frequency_cm-1": {"0 to 50": 9, "50 to 75": 6, "75 to 100": 15, "100 to 125": 17, "125 to 150": 15, "150 to 175": 13, "175 to 200": 12, "200 to 225": 7, "225 to 250": 4, "over 250": 3}, "percent_of_heat_by_branch": {"1": 15, "2": 21, "3": 25, "4": 7, "5": 5, "6": 3, "7 to 27": 24}, "modes_that_carry_the_most_heat": [{"branch": 3, "at": "q = (1/11, 0, 0)", "equivalent_wavevectors": 6, "frequency_cm-1": 47, "speed_km_per_s": 7.1, "lifetime_ps": 30, "percent_of_heat": 2.0}, {"branch": 3, "at": "q = (1/11, 0, 1/11)", "equivalent_wavevectors": 12, "frequency_cm-1": 63, "speed_km_per_s": 6.8, "lifetime_ps": 16, "percent_of_heat": 1.6}, {"branch": 3, "at": "q = (0, 0, 1/11)", "equivalent_wavevectors": 2, "frequency_cm-1": 45, "speed_km_per_s": 7.2, "lifetime_ps": 65, "percent_of_heat": 1.5}, {"branch": 3, "at": "q = (2/11, 0, 1/11)", "equivalent_wavevectors": 12, "frequency_cm-1": 98, "speed_km_per_s": 6.0, "lifetime_ps": 22, "percent_of_heat": 1.4}, {"branch": 3, "at": "q = (1/11, 0, 2/11)", "equivalent_wavevectors": 12, "frequency_cm-1": 95, "speed_km_per_s": 6.1, "lifetime_ps": 20, "percent_of_heat": 1.3}, {"branch": 2, "at": "q = (1/11, 0, 1/11)", "equivalent_wavevectors": 12, "frequency_cm-1": 36, "speed_km_per_s": 4.1, "lifetime_ps": 35, "percent_of_heat": 1.3}, {"branch": 2, "at": "q = (1/11, 0, 0)", "equivalent_wavevectors": 6, "frequency_cm-1": 28, "speed_km_per_s": 4.2, "lifetime_ps": 51, "percent_of_heat": 1.2}, {"branch": 3, "at": "q = (2/11, 1/11, 0)", "equivalent_wavevectors": 12, "frequency_cm-1": 116, "speed_km_per_s": 5.7, "lifetime_ps": 21, "percent_of_heat": 1.2}], "heat_capacity_weighted_anharmonic_linewidth_percent_of_frequency": 0.31, "cubic_forces_at_classical_thermal_displacements_percent_of_harmonic": 16, "four_phonon_percent_of_heat_carrying_phonons_scattering": 17, "tunnelling_percent_of_conductivity": 1}, "structure": {"cell": {"a": 5.431, "c": 4.949}, "sites": [["Nb", "6k", 0.3376, 0, 0.2491], ["C", "1a", 0, 0, 0], ["C", "2d", "1/3", "2/3", 0.5]], "relaxed_in": "r²SCAN", "starting_structure": "a calculated one from the Materials Cloud three-dimensional crystals database, as copied in the data set Massive Atomic Diversity"}, "ground_state": {"method": "r²SCAN", "program": "dft", "energy_above_hull_meV_per_atom": 21, "magnetic_order": "none"}, "notes_on_the_results": {"notes": ["Its phonons live so long that scattering by electrons, which is left out, may well dominate. So the conductivity may be several times too high, and fall too fast with temperature.", "The conductivity would be 26% higher without four-phonon scattering, and 1% lower in the relaxation-time approximation.", "Our own correction for the longest sound waves, which phono3py's mesh samples poorly, gives 5% of the conductivity.", "A separate calculation of its harmonic spectrum, by frozen waves, found no imaginary mode at its own wavevectors.", "The remaining notes are on the crystal's structure and ground state.", "The crystal lies 21 meV per atom above another structure of this formula, one from the Materials Project in space group Pnma."]}, "run_times": {"this_property": ["Drawing of randomly displaced supercells: 1 s on 4 vCPUs (Intel Xeon).", "r²SCAN single point, 104 runs: from 11 s (27 atoms, 60 k-points) to 70 s (45 atoms, 80 k-points) on 16 vCPUs, summing to 45 min.", "phono3py and FourPhonon, phonon Boltzmann transport with three-phonon scattering and randomly sampled four-phonon processes, after a fit of force constants to given forces (9 atoms, 1,331 three-phonon q-points): 3.8 min on 16 vCPUs (AMD EPYC).", "Together these used 13 vCPU-hours."]}}